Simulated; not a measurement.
{"step": "cyclo[C(C(CH2)(CH3))CHCHC(CH3)(O)CHCH]* + O* → cyclo[C(C(CH)(CH3))CHCHC(CH3)(O)CHCH]* + OH*", "face": "Ru(10-11)", "about": "Part of a network of reactions for the thermal atomic layer deposition of Ru on itself. The slab was cut from the crystal at rev-vdW-DF2's lattice (a = 2.711, c = 4.276 Å), and is 6.5 Å thick, with its lowest 50% of atoms held. In rev-vdW-DF2 its surface energy is 10% above that of the lowest face that was tried, (0001). In rev-vdW-DF2's tests of this slab with Cl, CO and an adatom, a finer k-mesh than the energies' moved an energy of adsorption by up to 0.02 eV (1.0%), a wider cell (where the site was the same) by 0.008 eV (0.4%), and more held layers by 0.09 eV (4.8%), where the percentages are of those energies' mean size.", "method": "Plane-wave PAW DFT in our DFT code. rev-vdW-DF2 made the structures and vibrations, from starts that learned potentials proposed, and r²SCAN+rVV10, optB88-vdW and RPBE are single points on those structures. optB88-vdW is close kin to rev-vdW-DF2, so their agreement shows little, and RPBE has no dispersion, so it binds large fragments too weakly. A star marks what is adsorbed. Each fragment is alone in its cell on a clean face, where a film that grows is crowded and rough. Energies are electronic, with no zero-point energy unless they say so. The slab is Ru96, with its lowest 48 atoms held, in a cell of 1.59 nm² by 25 Å, with a dipole correction. Its k-mesh is 2×2 shifted for structures and 2×2 shifted for energies, which are extrapolated from a Gaussian smearing of 0.2 eV. Each energy had a search for lower electronic states. rev-vdW-DF2's also tested for a magnet, and the other methods have spin only where it found one. Wavenumbers are with the slab held still, so by the reduced mass the stretch of a bond to one of its atoms is too low, by up to about half where that atom is much the lighter. Reactants and products are each at their lowest found, and apart, from runs that aren't among those timed here. Atoms count as bonded within 1.22 times the sum of their covalent radii plus 0.1 Å, and hollows of different stacking aren't told apart.", "search": "The learned potential PET-MAD began 18 scans and 40 guesses with the bonds half made, and refined the lowest, which it also tried at 24 other places. Another learned potential climbed from 32 copies of the lowest tops. DFT tried 3 of the lowest paths, and a lower one may exist. Moves between sites and conformers are taken to be faster than the step. One calculator jumped between all these structures, which is the likely cause of any warning on its trajectory's energy.", "known_errors": ["Against 15 barriers of small molecules on Ru, Rh, Ir and NiAl, derived from measurements (three are those of functionals that match molecular beams, one of them RPBE), the mean absolute error was 0.41 eV (46% of the mean size) in rev-vdW-DF2, 0.50 (55%) in r²SCAN+rVV10, 0.35 (39%) in optB88-vdW and 0.16 (18%) in RPBE. On average rev-vdW-DF2 put the 7 from the gas 0.56 eV (77%) too low, the 5 splittings on the surface 0.29 eV (31%) too low and the 3 recombinations 0.28 eV (22%) too high. In rev-vdW-DF2, 29 differences between them of over 0.2 eV (0.87 on average) were 58% off, and 86% had the right sign. So rev-vdW-DF2 missed our pass mark (0.2 eV and 25%, with differences under 50% off and 85% right in sign). RPBE met it. Trends between faces are barely tested. No measured case had a halogen, a precursor or a large ligand, or was on Mo or a silicide.", "A random 162 steps were searched again on PET-MAD alone, about three times as hard and from another seed. In rev-vdW-DF2 its top was over 0.1 eV lower (about 14% of a typical barrier) in 24, and that much higher in 11. Only 10 of the lower ones were converged saddles that lead to the products, and those were at most 0.5 eV lower.", "As a test of the program alone, VASP made r²SCAN+rVV10 single points on the same structures for 1099 steps of smaller fragments without spin. Its barriers differed from our DFT code's by a mean 0.004 eV (0.6% of their mean size), and by at most 0.03."], "outcome": "The top is a saddle that was converged on DFT's forces, with a negative curvature along its mode. DFT relaxations from its two sides gave the structures before and after it. Those could stop at 0.05 eV/Å, so either may be a shelf and no true minimum.", "top_above_the_reactants_eV": {"rev-vdW-DF2": 1.56, "r²SCAN+rVV10": 1.63, "optB88-vdW": 1.62, "RPBE": 1.6, "range": "0.07 eV, 4% of their mean size (0.07 eV without RPBE)"}, "reaction_energy_eV": {"rev-vdW-DF2": 0.36, "r²SCAN+rVV10": 0.26, "optB88-vdW": 0.49, "RPBE": 0.45, "range": "0.23 eV, 59% of their mean size (0.23 eV without RPBE)", "signs": "agree"}, "rates": {"about": "By transition-state theory, at kT/h over the highest in free energy of the top and the two sides, with no tunnelling, diffusion or count of equivalent paths. Where two fragments meet, a constant is per site, and is to be multiplied by both coverages. The adsorbate's atoms vibrate harmonically on a rigid slab, with imaginary modes and those under 50 cm⁻¹ raised to that, which understates the entropy of what is loosely bound.", "°C": [200, 300, 400], "forward": {"rev-vdW-DF2_zero_point_change_to_the_top_eV": -0.15, "rev-vdW-DF2_prefactor_over_the_top_at_300_°C_per_s": "1.6e+13", "log10_rate_constant_per_s": {"rev-vdW-DF2": [-1.9, 0.8, 2.7], "r²SCAN+rVV10": [-2.7, 0.2, 2.2], "optB88-vdW": [-2.6, 0.2, 2.2], "RPBE": [-2.3, 0.5, 2.4], "range": [0.8, 0.6, 0.5], "range_without_RPBE": [0.8, 0.6, 0.5]}}, "backward": {"rev-vdW-DF2_zero_point_change_to_the_top_eV": -0.11, "rev-vdW-DF2_prefactor_over_the_top_at_300_°C_per_s": "1.5e+13", "log10_rate_constant_per_s": {"rev-vdW-DF2": [1.6, 3.6, 5.1], "r²SCAN+rVV10": [-0.3, 2.1, 3.8], "optB88-vdW": [2.3, 4.2, 5.6], "RPBE": [2.1, 4.0, 5.4], "range": [2.6, 2.1, 1.8], "range_without_RPBE": [2.6, 2.1, 1.8]}}}, "in_rev-vdW-DF2": {"apart": {"cyclo[C(C(CH2)(CH3))CHCHC(CH3)(O)CHCH]*": "C to 1 Ru (×6); C to 2 Ru; O to 2 Ru", "O*": "O to 3 Ru", "cyclo[C(C(CH)(CH3))CHCHC(CH3)(O)CHCH]*": "C to 3 Ru; C to 1 Ru (×4); C to 2 Ru; O to 2 Ru", "OH*": "O to 3 Ru"}, "along_the_path": {"before": {"eV_against_the_top_on_the_structures_mesh": -1.21, "parting_C1–H2_Å": 1.14, "forming_H2–O24_Å": 3.69, "bonded": "C to 2 Ru; C to 1 Ru (×6); O to 2 Ru; O to 3 Ru"}, "top": {"eV_against_the_top_on_the_structures_mesh": 0.0, "parting_C1–H2_Å": 1.47, "forming_H2–O24_Å": 1.38, "bonded": "C to 2 Ru; C to 1 Ru (×6); O to 2 Ru (×2)"}, "after": {"eV_against_the_top_on_the_structures_mesh": -0.81, "parting_C1–H2_Å": 2.49, "forming_H2–O24_Å": 0.98, "bonded": "C to 2 Ru (×2); C to 1 Ru (×5); O to 2 Ru (×2)"}}, "at_the_top": {"bonds_to_the_slab_Å": {"C1–Ru(s)": [2.18, 2.2], "C4–Ru(s)": [2.44], "C9–Ru(s)": [2.17], "C10–Ru(s)": [2.2], "C12–Ru(s)": [2.26], "O19–Ru(s)": [2.03, 2.3], "C20–Ru(s)": [2.13], "C22–Ru(s)": [2.39], "O24–Ru(s)": [1.99, 2.02]}, "own_bonds_Å": {"C1–C4": 1.46, "C4–C5": 1.52, "C4–C9": 1.47, "C9–C10": 1.47, "C10–C12": 1.43, "C12–C14": 1.52, "C14–C15": 1.53, "C14–O19": 1.48, "C14–C20": 1.51, "C9–C22": 1.44, "C20–C22": 1.44}, "bader_charge_e": -1.8, "bader_charges_e": {"C1": -0.44, "C4": -0.07, "C5": 0.03, "C9": -0.09, "C10": -0.11, "C12": -0.13, "C14": 0.45, "C15": 0.03, "O19": -0.93, "C20": -0.14, "C22": -0.11, "O24": -0.91}, "work_function_eV": {"clean": 5.2, "with_it": 4.45}, "d_band_centre_of_the_bonded_atoms_when_clean_eV": -1.37, "largest_move_of_a_slab_atom_Å": 0.16, "wavenumbers_cm-1": "1563i 78 100 115 164 172 189 208 231 250 264 290 306 330 342 356 394 425 443 465 502 509 518 542 556 567 609 623 649 704 777 791 804 846 885 898 916 964 969 1015 1018 1041 1050 1067 1085 1129 1167 1227 1258 1269 1295 1318 1339 1353 1355 1369 1416 1423 1425 1433 1436 2911 2925 2938 2992 2998 3010 3013 3018 3023 3056 3077", "structure_Å": "C1 0.00 0.00 1.60; H2 -1.09 0.97 1.43; H3 0.51 0.77 2.22; C4 0.12 -1.36 2.12; C5 1.24 -1.64 3.11; H6 1.61 -2.68 3.03; H7 0.87 -1.50 4.14; H8 2.10 -0.97 2.95; C9 -1.00 -2.31 2.06; C10 -2.39 -1.85 1.96; H11 -2.59 -0.81 2.22; C12 -3.47 -2.78 1.94; H13 -4.46 -2.36 2.20; C14 -3.31 -4.23 2.37; C15 -3.75 -4.42 3.82; H16 -4.79 -4.11 3.95; H17 -3.11 -3.82 4.49; H18 -3.66 -5.48 4.10; O19 -4.22 -5.09 1.57; C20 -1.89 -4.67 2.12; H21 -1.66 -5.67 2.52; C22 -0.80 -3.73 2.12; H23 0.19 -4.13 2.39; O24 -1.81 2.14 1.38; Ru(s) -1.06 -0.12 -0.30; Ru(s) 1.49 -0.50 0.06; Ru(s) -0.20 -2.66 0.07; Ru(s) -2.86 -2.23 -0.16; Ru(s) -4.57 -4.33 -0.27; Ru(s) -3.70 -6.75 0.07; Ru(s) -1.83 -4.79 -0.01; Ru(s) -1.32 3.62 0.10; Ru(s) -3.16 1.50 0.07"}}, "notes": ["Whatever has over nine atoms other than H is in a wider cell than the rest. Each energy is taken against its own cell's clean slab."], "run_times": ["a search for a fragment's poses with the learned potential PET-MAD (119 atoms): 899 s on 16 vCPUs (AMD EPYC).", "a search for a step's saddles with the learned potential PET-MAD (120 atoms): 1,809 s on 16 vCPUs (AMD EPYC).", "rev-vdW-DF2 search for a saddle and its ends in our DFT code, with the learned potential PET-MAD choosing the steps, 2 runs (120 atoms): 789 to 1,586 s each on 16 vCPUs (AMD EPYC, Intel Xeon).", "rev-vdW-DF2 relaxation of a slab in our DFT code (96 atoms): 107 s on 16 vCPUs (Intel Xeon).", "rev-vdW-DF2 single point on a slab in our DFT code, with a search for lower electronic states, 3 runs (96 to 120 atoms): 45 to 555 s each on 16 vCPUs (AMD EPYC, Intel Xeon).", "r²SCAN+rVV10 single point on a slab in our DFT code, with a search for lower electronic states, 2 runs (96 to 120 atoms): 394 to 422 s each on 16 vCPUs (Intel Xeon).", "optB88-vdW single point on a slab in our DFT code, with a search for lower electronic states, 2 runs (96 to 120 atoms): 58 to 81 s each on 16 vCPUs (AMD EPYC).", "RPBE single point on a slab in our DFT code, with a search for lower electronic states, 2 runs (96 to 120 atoms): 39 to 47 s each on 16 vCPUs (AMD EPYC).", "searches for saddles and their ends with a learned potential, and not DFT (120 atoms): 18 s on one shared H100.", "rev-vdW-DF2 force constants of an adsorbate by finite differences in our DFT code, 4 runs (120 atoms): 2,290 to 3,115 s each on 16 vCPUs (AMD EPYC, Intel Xeon)."]}